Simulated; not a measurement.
{"formula": "Sr5CaZn6", "space_group": "Cmmm", "property": "orbital make-up of the electronic states", "method": {"name": "r²SCAN, with Löwdin's projections of the states", "program": "our DFT code", "known_error": "In our tests on 61 crystals, our DFT code and VASP agreed within 0.05 eV on a centre and 1 point on a share nine times in ten, but another choice of orbitals often changes a share by 10 to 60% of itself, and typically moves a centre by 0.1 eV, or by 0.3 for an early metal's d and 0.7 for a metal's p."}, "notes": ["Our DFT code projects the states on free atoms' orbitals, made orthogonal by Löwdin's method, and our own script averages over energy, so counts and shares are approximate.", "A shell's centre is the mean energy of the middle 80% of its filled states, over all its element's atoms, and its marks are the means around their 10% and 90% points. Its count includes its share of the bonds, so a formally empty shell has one too.", "In our tests against measurement (in arXiv:1505.05245 and arXiv:2007.11150), r²SCAN put the d states of Zn and Cd 1.6 to 3.2 eV too high.", "Energies are from the Fermi level, and states are counted down to −17 eV. A shell may have gaps between its marks, so its centre is a mean and needn't be a level. Weight in a distant band can pull a mark far out, and the centre too.", "Densities of states are of both spins, and are converged to about 5%, except beside narrow peaks and in dips. Those at the Fermi level are averaged over about 0.1 eV, so beside a steep edge they take in its tail.", "The empty d shells of Sr and Ca are projected on for the shares, and not for the counts.", "The d shells of Sr and Ca are wide enough to take in part of the neighbours' states, so their weight at the Fermi level can be too high."], "caution": "Some of these results are doubtful; see the notes after them.", "structure": {"cell": {"a": 5.439, "b": 16.335, "c": 7.675}, "sites": [["Sr", "2a", 0, 0, 0], ["Sr", "4i", 0, 0.3321, 0], ["Sr", "4j", 0, 0.3336, 0.5], ["Ca", "2d", 0, 0, 0.5], ["Zn", "4l", 0, 0.5, 0.2623], ["Zn", "8n", 0, 0.1624, 0.2574]], "relaxed_in": "r²SCAN", "starting_structure": "a calculated one from the Alexandria database"}, "values": {"filled_shells": {"Zn 3d": {"electrons_per_atom": 10.0, "centre_eV": -7.18, "lower_mark_eV": -7.2, "upper_mark_eV": -7.1}}, "states_at_the_fermi_level_per_eV_per_atom": 0.68, "mean_states_per_eV_per_atom_in_ranges_from_the_fermi_level": {"−1.5 to 0 eV": 0.59, "−0.3 to 0 eV": 0.72, "0 to 0.3 eV": 0.62, "0 to 1.5 eV": 0.55}, "shares_at_the_fermi_level_percent": {"Sr 4d": 50, "Ca 3d": 7, "the rest": 43}, "states_at_the_fermi_level_per_eV_per_atom_of_its_element": {"Sr 4d": 0.81, "Ca 3d": 0.55, "Zn 3d": 0.005}}, "ground_state": {"method": "r²SCAN", "program": "our DFT code", "energy_above_hull_meV_per_atom": 47, "magnetic_order": "none"}, "repeats": [{"of": "the analysis of the shells", "report": ["Our own script projected VASP's r²SCAN states of our DFT code's structure on free atoms' orbitals, made orthogonal by Löwdin's method, so counts and shares are approximate.", "Filled states per atom, of the shells that this analysis covers, with their centre, and in brackets their mean energies around the 10% and the 90% mark: Zn 3d, 10.0 electrons at −7.18 eV (−7.24 to −7.10).", "Energies are from the Fermi level, and states are counted down to −17 eV. A shell may have gaps between its marks, and a little weight in a distant band can pull either one far out."]}, {"of": "the analysis of the Fermi level", "report": ["Our own script projected VASP's r²SCAN states of our DFT code's structure on free atoms' orbitals, made orthogonal by Löwdin's method, so counts and shares are approximate.", "States at the Fermi level, per eV and per atom of each element: Sr 4d 0.855, Ca 3d 0.582 and Zn 3d 0.005. So the states there are 50% Sr 4d, 7% Ca 3d and 43% in other orbitals. The d shells of Sr and Ca are wide enough to take in part of their neighbours' states, so their shares can be too high.", "All the states, of both spins, per eV and atom: 0.713 at the Fermi level. Below it they average 0.715 over 0.3 eV and 0.595 over 1.5 eV, and above it 0.615 and 0.549.", "Within 1.5 eV of the Fermi level, and averaged over about 0.1 eV, that density is highest (0.99) at −0.50 eV, and stays above half of that from −0.88 to +1.03 eV. It is lowest (0.21) at the lower end of that range."]}], "notes_on_the_results": {"notes": ["Within 1.5 eV of the Fermi level the density of states, per eV and atom and averaged over about 0.1 eV, is highest (0.99) at −0.50 eV. It stays above half of that from −0.88 to +1.03 eV. Within 1.5 eV of the Fermi level it is lowest (0.21) at the lower end of that range.", "The rest of the states lies in shells that aren't named, such as most elements' outer s, or in no orbital, as between the atoms. At the Fermi level it is so large that the named shells are a poor description. Most metals' empty p shells aren't projected on, so their neighbours' counts and shares take in part of that weight."]}, "run_times": {"this_property": ["Our DFT code, r²SCAN single point with density of states, 2 runs (12 atoms, 245 k-points, 1,521-point k-mesh for the density of states): 45 to 47 s each on 16 vCPUs (AMD EPYC).", "Of these, the runs added for the analysis of the shells (methods run: r²SCAN) used 13 vCPU-minutes.", "Of these, the runs added for the analysis of the Fermi level (methods run: r²SCAN) used 12 vCPU-minutes.", "A calculation may also rest on runs that weren't added for it."]}}